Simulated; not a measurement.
{"material": "amorphous SiO₂/largely crystalline HfO₂ with an oxide layer of 75% Bi and 25% La", "family": "dipole layers between amorphous silica and largely crystalline hafnia", "design": {"dopant": "La", "codopant": "Bi", "share": 75}, "added_cations_1e14_per_cm2": {"Bi": 5.44, "La": 1.81}, "method": "Learned potentials made this structure. NEP89 quenched the two films, and PET-MAD relaxed them, and then, with every mass set to 25 u, melted the middle of the stack at 5000 K, held it at 3200 K for 4.5 ps, cooled it to 1400 K in 9 ps and then to 100 K, and relaxed it. r²SCAN at 500 eV (PAW, Γ point, dipole correction) then relaxed it for up to 12 steps, towards 0.12 eV/Å. Atoms tagged 0 stayed where the potentials put them, and those tagged 2 moved as one body. The undoped stacks' and crystalline oxides' values were calculated beforehand in the DFT code, with the same PAW files. A threshold shift is the vacuum step of a blank, which is the same stack with a layer of HfO₂, less this stack's.", "check_against_measurements": "This method missed its check: for six elements, differences between mean shifts were 0.32 V off, where 0.25 was allowed and predicting no change gives 0.44. That supports a large change's direction, and not its size. The other quantities are unchecked. No measured shift was compared for Bi.", "limits": "There is no silicon channel, gate metal or fixed charge, and the layer was put at the interface by hand. The potentials have no explicit long-range electrostatics. PET-MAD's energies favour large dipoles more than r²SCAN's do, so it probably exaggerates differences between layers. The slab's free faces can set its gap. The melt's height is fixed by an assumed volume for each oxide, which the added thickness mostly repeats.", "note": "This is one small glass. Its step scatters from glass to glass by 0.6 to 1.2 V, depending on the layer, so only the mean of many is a prediction. A state's shares are as the DFT code divides it among the atoms, and another division would give other shares.", "zero_of_the_shifts": "The blank only adds HfO₂ to HfO₂, which should shift nothing, yet its vacuum step lies 0.26 ± 0.05 V from that of the stack with no layer, for an unknown cause. So the zero of these shifts is unsure by about that much, and those from the blank were mostly more negative than the measured ones.", "threshold_shift_of_all_cells_V": {"mean": -0.705, "standard_error": 0.06, "cells": 126, "mean_from_the_stack_with_no_layer": -0.448}, "r2SCAN": {"vacuum_step_hafnia_less_silica_eV": -0.472, "slab_gap_eV": 3.663, "highest_filled_state_shares": {"O": 0.95, "Si": 0.0, "Hf": 0.05, "Bi": 0.0, "La": 0.0}, "lowest_empty_state_shares": {"O": 0.42, "Si": 0.0, "Hf": 0.04, "Bi": 0.49, "La": 0.04}, "threshold_shift_V": -0.945, "largest_force_left_eV_per_angstrom": 1.176, "dopants": {"Bi": {"effective_coordination_number": 3.25, "oxygen_bond_angstrom": 2.166, "share_of_its_oxygens_on_Si": 0.38, "share_of_its_oxygens_on_Hf": 0.5}, "La": {"effective_coordination_number": 5.36, "oxygen_bond_angstrom": 2.401, "share_of_its_oxygens_on_Si": 0.45, "share_of_its_oxygens_on_Hf": 0.45}}, "Si_O_Si_bridges": 43, "oxygens_on_one_Si": 10, "O_O_bonds": 0}, "structure_from_the_learned_potentials": {"cell_angstrom": [10.5, 10.5, 30.0], "elements": "O O O O O O Si O O O O O Si Si O O Si O O Si O O Si Si O O O Si O Si Si O O O O O Si O O O Si O O Si Si Si O Si Si Si Si Si O O Si Si O O O O O Si O O Si O O O O O O O Hf O Hf Hf O Hf Hf Hf O Hf O O O O O O O Hf Hf O Hf Hf O O O O Hf O O O Hf O O O O Hf O O O O O Hf O O O Hf Hf Hf O Hf O O O Hf Hf O O O O O O O O O O Hf Hf O O O Hf O O O O O Bi Bi O Bi O O O Bi La O O Bi Bi La O O", "tags": "11011101000011110100001111110101011001101010001011111001111110011000000121112121222212212121211121221121211211122111211112222122112212222121112211111111111111111111", "positions_angstrom": [[8.518, 3.045, 11.965], [2.242, 0.428, 12.839], [5.738, 10.232, 6.464], [4.542, 4.382, 13.167], [2.184, 5.441, 12.786], [4.039, 0.802, 10.988], [6.43, 6.566, 7.692], [10.448, 6.852, 12.775], [1.25, 0.537, 7.577], [0.655, 1.933, 5.456], [3.642, 8.702, 6.902], [6.142, 5.999, 9.214], [5.484, 3.03, 13.275], [4.789, 6.292, 10.136], [10.05, 1.336, 9.251], [5.218, 7.02, 11.519], [0.728, 7.141, 8.093], [2.224, 1.83, 9.605], [9.621, 7.134, 5.546], [8.644, 1.46, 8.431], [10.139, 5.967, 7.85], [3.02, 0.403, 5.784], [3.309, 4.478, 12.104], [9.564, 2.796, 13.16], [5.269, 9.326, 12.512], [7.474, 0.668, 11.6], [0.306, 9.001, 11.348], [0.648, 5.514, 13.364], [0.461, 9.756, 5.351], [4.3, 8.013, 12.495], [0.999, 1.764, 8.613], [3.84, 5.06, 10.646], [2.16, 6.698, 7.441], [1.12, 7.321, 9.661], [6.05, 2.883, 11.728], [4.944, 6.432, 6.978], [1.363, 0.512, 5.96], [7.682, 2.31, 9.501], [9.112, 2.6, 14.696], [7.773, 0.113, 8.205], [3.177, 0.508, 9.664], [8.379, 9.39, 6.034], [0.176, 9.756, 18.888], [7.14, 9.61, 7.092], [4.124, 10.233, 6.841], [3.674, 7.267, 7.613], [4.451, 1.73, 13.449], [10.28, 2.947, 6.441], [1.679, 8.483, 10.654], [10.027, 8.414, 12.649], [0.774, 0.457, 13.554], [7.423, 2.207, 11.13], [0.55, 5.684, 14.963], [0.056, 8.493, 7.497], [9.87, 8.713, 6.045], [3.346, 1.488, 12.298], [0.01, 4.106, 12.991], [0.192, 9.416, 13.803], [6.361, 2.997, 14.589], [8.435, 8.56, 12.6], [5.146, 0.718, 17.059], [9.252, 5.818, 6.494], [8.962, 2.128, 6.979], [4.141, 7.596, 14.034], [10.422, 6.238, 16.392], [9.746, 4.379, 5.85], [3.961, 7.389, 9.208], [6.796, 8.162, 7.755], [7.65, 5.815, 6.9], [4.055, 0.388, 8.335], [0.745, 3.134, 7.757], [2.273, 9.691, 9.777], [5.264, 6.676, 23.119], [8.703, 1.697, 20.939], [5.308, 0.407, 19.237], [8.824, 5.62, 19.22], [5.263, 2.792, 24.592], [7.063, 8.355, 20.456], [3.513, 4.088, 24.222], [1.828, 0.527, 19.385], [1.764, 2.793, 24.594], [7.015, 9.34, 24.22], [0.014, 0.31, 22.834], [7.013, 2.839, 22.638], [2.913, 8.506, 16.305], [5.266, 8.045, 24.59], [5.263, 10.485, 24.644], [5.372, 1.681, 20.923], [3.511, 2.838, 22.637], [1.716, 5.78, 19.283], [3.514, 9.339, 24.22], [8.824, 9.473, 20.677], [7.011, 4.089, 24.222], [0.025, 3.139, 20.559], [7.045, 9.834, 18.967], [1.802, 1.753, 21.006], [3.514, 0.311, 22.83], [0.916, 0.934, 15.076], [8.761, 6.675, 23.12], [0.017, 8.089, 22.633], [1.371, 6.279, 17.211], [9.786, 7.697, 16.104], [0.014, 9.336, 24.221], [3.519, 9.846, 19.02], [3.515, 5.561, 22.833], [10.444, 7.007, 19.123], [7.111, 1.864, 18.807], [1.763, 6.675, 23.118], [1.82, 4.287, 20.768], [8.75, 4.216, 20.719], [7.128, 7.12, 18.706], [8.764, 8.044, 24.591], [8.763, 10.486, 24.649], [7.014, 3.108, 20.457], [1.778, 9.492, 20.812], [3.464, 6.984, 19.086], [0.014, 2.836, 22.64], [8.818, 0.462, 19.209], [0.045, 8.38, 20.547], [3.524, 3.217, 20.591], [1.932, 1.161, 17.353], [5.265, 1.426, 23.119], [3.515, 8.088, 22.635], [1.763, 5.234, 24.645], [5.263, 5.235, 24.646], [5.211, 5.724, 19.168], [1.763, 1.425, 23.121], [8.765, 2.794, 24.595], [5.115, 6.162, 17.027], [5.24, 4.26, 20.678], [8.76, 5.235, 24.648], [7.012, 5.561, 22.832], [1.739, 6.964, 20.985], [7.017, 8.089, 22.634], [1.763, 8.043, 24.589], [7.016, 0.313, 22.832], [1.764, 10.484, 24.647], [3.523, 8.393, 20.515], [0.012, 4.089, 24.224], [5.302, 9.444, 20.729], [5.381, 6.929, 20.85], [8.645, 6.914, 20.932], [8.765, 1.426, 23.123], [0.011, 5.561, 22.834], [2.828, 8.093, 11.747], [3.607, 1.868, 19.113], [0.028, 1.771, 19.113], [10.36, 1.439, 12.687], [7.028, 7.057, 16.499], [4.456, 9.746, 15.426], [2.006, 3.618, 16.052], [3.592, 2.669, 17.049], [0.08, 4.478, 19.022], [6.254, 8.916, 16.003], [9.211, 5.397, 17.07], [6.978, 9.232, 11.236], [0.531, 9.507, 16.531], [9.054, 0.526, 17.102], [2.74, 2.963, 11.941], [3.238, 6.442, 15.842], [0.262, 2.546, 16.499], [7.277, 1.734, 16.304], [3.483, 4.476, 18.757], [6.983, 4.59, 18.908]]}, "structure_after_r2SCAN": {"cell_angstrom": [10.5, 10.5, 30.0], "elements": "O O O O O O Si O O O O O Si Si O O Si O O Si O O Si Si O O O Si O Si Si O O O O O Si O O O Si O O Si Si Si O Si Si Si Si Si O O Si Si O O O O O Si O O Si O O O O O O O Hf O Hf Hf O Hf Hf Hf O Hf O O O O O O O Hf Hf O Hf Hf O O O O Hf O O O Hf O O O O Hf O O O O O Hf O O O Hf Hf Hf O Hf O O O Hf Hf O O O O O O O O O O Hf Hf O O O Hf O O O O O Bi Bi O Bi O O O Bi La O O Bi Bi La O O", "tags": "11011101000011110100001111110101011001101010001011111001111110011000000121112121222212212121211121221121211211122111211112222122112212222121112211111111111111111111", "positions_angstrom": [[8.881, 3.128, 11.657], [2.552, 0.478, 12.726], [5.738, 10.232, 6.464], [4.819, 4.444, 13.192], [2.449, 5.512, 12.732], [4.248, 0.896, 10.868], [6.43, 6.566, 7.692], [10.944, 7.246, 13.261], [1.25, 0.537, 7.577], [0.655, 1.933, 5.456], [3.642, 8.702, 6.902], [6.142, 5.999, 9.214], [5.76, 3.104, 13.348], [4.842, 6.355, 10.146], [10.055, 1.314, 9.239], [5.298, 7.152, 11.481], [0.728, 7.141, 8.093], [2.25, 1.895, 9.582], [9.621, 7.134, 5.546], [8.644, 1.46, 8.431], [10.139, 5.967, 7.85], [3.02, 0.403, 5.784], [3.57, 4.527, 12.144], [9.91, 3.146, 12.884], [5.386, 9.4, 12.573], [7.721, 0.736, 11.637], [0.368, 9.074, 11.427], [1.012, 5.715, 13.449], [0.461, 9.756, 5.351], [4.359, 8.122, 12.472], [0.999, 1.764, 8.613], [4.023, 5.068, 10.66], [2.16, 6.698, 7.441], [1.115, 7.42, 9.654], [6.39, 2.993, 11.834], [4.944, 6.432, 6.978], [1.363, 0.512, 5.96], [7.7, 2.324, 9.465], [9.377, 2.912, 14.366], [7.773, 0.113, 8.205], [3.218, 0.586, 9.672], [8.379, 9.39, 6.034], [1.201, 10.216, 18.867], [7.14, 9.61, 7.092], [4.124, 10.233, 6.841], [3.674, 7.267, 7.613], [4.774, 1.763, 13.388], [10.28, 2.947, 6.441], [1.705, 8.574, 10.657], [10.29, 8.698, 12.908], [1.163, 0.852, 13.502], [7.65, 2.265, 11.11], [1.066, 5.399, 15.061], [0.056, 8.493, 7.497], [9.87, 8.713, 6.045], [3.661, 1.548, 12.241], [0.041, 4.626, 12.716], [0.404, 9.925, 13.844], [6.59, 3.039, 14.701], [8.667, 8.687, 13.002], [6.308, 1.114, 17.08], [9.252, 5.818, 6.494], [8.962, 2.128, 6.979], [4.064, 7.576, 13.92], [11.373, 6.468, 16.359], [9.746, 4.379, 5.85], [3.961, 7.389, 9.208], [6.796, 8.162, 7.755], [7.65, 5.815, 6.9], [4.055, 0.388, 8.335], [0.745, 3.134, 7.757], [2.276, 9.8, 9.795], [6.414, 7.106, 23.082], [9.892, 2.138, 20.893], [6.451, 0.848, 19.236], [9.955, 6.058, 19.29], [6.413, 3.222, 24.555], [8.184, 8.817, 20.458], [4.663, 4.518, 24.185], [2.963, 0.904, 19.257], [2.914, 3.222, 24.557], [8.165, 9.769, 24.183], [1.164, 0.739, 22.797], [8.163, 3.268, 22.601], [3.483, 9.15, 16.358], [6.416, 8.474, 24.553], [6.413, 10.914, 24.607], [6.436, 2.117, 20.9], [4.662, 3.267, 22.6], [2.829, 6.202, 19.227], [4.664, 9.768, 24.183], [9.932, 9.923, 20.671], [8.161, 4.518, 24.185], [1.181, 3.557, 20.514], [8.172, 10.24, 18.93], [2.955, 2.144, 20.926], [4.664, 0.74, 22.793], [1.556, 1.404, 14.955], [9.912, 7.104, 23.083], [1.167, 8.518, 22.596], [2.353, 6.468, 17.088], [10.981, 7.931, 15.822], [1.164, 9.766, 24.184], [4.69, 10.265, 18.953], [4.665, 5.991, 22.796], [11.592, 7.465, 19.07], [8.164, 2.293, 18.873], [2.913, 7.104, 23.081], [2.954, 4.712, 20.714], [9.932, 4.642, 20.775], [8.185, 7.545, 18.756], [9.914, 8.473, 24.554], [9.913, 10.915, 24.612], [8.165, 3.549, 20.488], [2.917, 9.907, 20.698], [4.622, 7.428, 18.933], [1.165, 3.266, 22.603], [9.905, 0.917, 19.185], [1.162, 8.828, 20.508], [4.629, 3.586, 20.54], [2.953, 1.25, 17.177], [6.415, 1.855, 23.082], [4.665, 8.517, 22.598], [2.913, 5.664, 24.608], [6.413, 5.664, 24.61], [6.376, 6.109, 19.225], [2.914, 1.854, 23.084], [9.915, 3.223, 24.558], [6.556, 6.085, 17.102], [6.346, 4.663, 20.687], [9.91, 5.664, 24.611], [8.162, 5.99, 22.795], [2.912, 7.39, 20.922], [8.167, 8.519, 22.597], [2.913, 8.472, 24.552], [8.166, 0.742, 22.795], [2.915, 10.913, 24.61], [4.665, 8.795, 20.445], [1.163, 4.518, 24.187], [6.429, 9.884, 20.71], [6.47, 7.37, 20.856], [9.801, 7.374, 20.915], [9.916, 1.855, 23.086], [1.161, 5.99, 22.797], [2.921, 8.207, 11.676], [4.682, 2.325, 18.944], [1.208, 2.251, 18.98], [10.887, 1.876, 12.554], [7.966, 7.431, 16.574], [5.089, 10.434, 15.719], [3.485, 3.841, 16.11], [5.183, 3.45, 17.073], [1.186, 4.92, 18.996], [6.174, 8.65, 16.232], [10.068, 5.929, 17.184], [7.257, 9.246, 11.497], [1.226, 9.943, 16.461], [9.984, 1.073, 17.108], [3.019, 3.014, 11.958], [4.329, 7.201, 16.042], [1.654, 2.902, 16.557], [8.324, 2.45, 16.302], [4.619, 4.927, 18.774], [8.165, 5.007, 19.036]]}, "run_times": ["melt and quench of 2 cells with the learned potential PET-MAD, 64 runs (164 atoms): 2,636 to 8,797 s each on 4 vCPUs (AMD EPYC, Intel Xeon).", "r²SCAN relaxation, 127 runs (164 atoms): 116 to 1,249 s each on 16 vCPUs (AMD EPYC, Intel Xeon).", "HSE06 single point, 4 runs (164 atoms): 659 to 1,110 s each on 16 vCPUs (Intel Xeon)."]}